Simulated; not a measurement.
{"formula": "Ni8In2Bi", "space_group": "P4/mmm", "property": "relaxed structure and formation energy", "method": {"name": "r²SCAN", "program": "dft", "known_error": "On magnetic metals in our tests, it missed measured formation enthalpies by 0.08 eV per atom and volumes by 2% on average. Its competing phases and elements may have used any of our builds. Put on one zero, their energies agreed within 0.13 meV per atom in nine of ten, but about one magnetic run in fifty ended in another state."}, "notes": ["A learned potential took the relaxation's first steps, and DFT finished it. No distortion of lower symmetry was looked for, except any that an order of spins or orbitals brings, so the crystal may be unstable against one.", "The values with spin–orbit coupling rest on a further run, with no atom moved and the spins started along c. All the others leave it out.", "The hull is built from a list of measured and predicted phases of these elements, in the same method. Most of those were relaxed by a learned potential and then loosely by DFT, which in a few left the potential's cell as it was.", "In our tests the cohesive energies of 22 transition metals missed by 0.4 eV per atom on average, and a compound carries its elements' errors in proportion.", "Without spin–orbit coupling, which lowers free atoms of Tl, Pb, Bi and Po, the cohesive energy is too high.", "The states at the Fermi level are averaged over about 0.1 eV.", "A label such as Ni1 counts that element's sites, in the structure's order.", "Our list of phases has no other structure of this formula, so none was compared."], "caution": "Some of these results are doubtful; see the notes after them.", "structure": {"cell": {"a": 3.699, "c": 11.073}, "sites": [["Ni", "2e", 0, 0.5, 0.5], ["Ni", "2g", 0, 0, 0.3355], ["Ni", "4i", 0, 0.5, 0.1695], ["In", "2h", 0.5, 0.5, 0.3334], ["Bi", "1a", 0, 0, 0]], "relaxed_in": "r²SCAN", "before_relaxation": {"source": "a guess, made by putting other elements into a structure that a learned potential had relaxed, and scaling its cell", "space_group": "P4/mmm", "cell": {"a": 3.742, "c": 10.709}, "sites": [["Ni", "2e", 0, 0.5, 0.5], ["Ni", "2g", 0, 0, 0.3302], ["Ni", "4i", 0, 0.5, 0.1612], ["In", "2h", 0.5, 0.5, 0.3309], ["Bi", "1a", 0, 0, 0]]}}, "values": {"formation_energy_eV_per_atom": 0.042, "energy_above_hull_meV_per_atom": 123, "cohesive_energy_eV_per_atom": 3.99, "band_gap_eV": 0.0, "states_at_fermi_level_per_eV_per_atom": 0.63, "unenhanced_sommerfeld_coefficient_mJ_per_K2_per_mol_of_atoms": 1.49, "density_g_per_cm3": 9.95, "volume_Å3_per_atom": 13.77, "magnetic_order": "antiferromagnetic", "kind_of_order_is_decided_in_this_method": false, "net_moment_μB_per_formula_unit": 0.0, "formation_energy_with_spin_orbit_eV_per_atom": 0.052, "band_gap_with_spin_orbit_eV": 0.0, "states_at_fermi_level_with_spin_orbit_per_eV_per_atom": 0.64, "dimensions_of_bonding": 3, "is_polar": false, "nearest_neighbours_Å": {"Ni–In": 2.59, "Ni–Ni": 2.6, "Ni–Bi": 2.63}, "neighbours": {"Ni1": "8 Ni (4 at 2.60 and 4 at 2.62 Å) and 4 In at 2.61 Å [cuboctahedron]", "Ni2": "8 Ni (4 at 2.60 and 4 at 2.61 Å) and 4 In at 2.62 Å [cuboctahedron]", "Ni3": "2 In at 2.59 Å, 6 Ni (2 at 2.61 and 4 at 2.62 Å) and 2 Bi at 2.63 Å", "In": "12 Ni (4 at 2.59, 4 at 2.61 and 4 at 2.62 Å) [cuboctahedron]", "Bi": "8 Ni at 2.63 Å"}, "shortest_distances_of_other_pairs_Å": {"In–In": 3.69, "Bi–Bi": 3.7}, "lowest_mixture_of_other_formulas": [{"formula": "Ni", "share_of_atoms": 0.545}, {"formula": "NiIn", "space_group": "P6/mmm", "share_of_atoms": 0.364, "formation_energy_eV_per_atom": -0.222, "structure_is_from": "the Materials Project"}, {"formula": "Bi", "share_of_atoms": 0.091}], "energy_above_that_mixture_meV_per_atom": 123}, "notes_on_the_results": {"notes": ["The formation energy is relative to ferromagnetic fcc Ni, tetragonal In and rhombohedral Bi.", "The magnetic order is undecided, since the lowest states are too close to rank with confidence. DFT often gives a metal weak moments that the real one lacks, so this one's may not be real."]}, "run_times": {"relaxation_and_ground_state": ["The learned potential PET-OMat, first guess at the structure, which DFT may not use (11 atoms): 8 s on 4 vCPUs (AMD EPYC).", "r²SCAN single point, 11 runs: from 6 s (11 atoms, 196 k-points, light settings) to 2.0 min (22 atoms, 98 k-points, spin-polarised, light settings) on 4 vCPUs, summing to 6.6 min.", "r²SCAN single point, 3 runs (spin-polarised): from 15 s (11 atoms, 784 k-points) to 31 s (22 atoms, 392 k-points) on 16 vCPUs (AMD EPYC), summing to 62 s.", "r²SCAN relaxation (11 atoms, 256 k-points, spin-polarised, 5 steps): 19 s on 16 vCPUs (AMD EPYC).", "r²SCAN single point, 4 runs (22 atoms, 100 k-points, spin-polarised, light settings): 77 to 97 s each on 16 vCPUs (AMD EPYC), summing to 5.7 min.", "r²SCAN single point with band energies (22 atoms, 392 k-points, bands at 96 k-points, spin-polarised): 72 s on 16 vCPUs (AMD EPYC).", "r²SCAN single point with density of states (22 atoms, 98 k-points, 784-point k-mesh for the density of states, spin-polarised): 37 s on 16 vCPUs (AMD EPYC).", "r²SCAN+SOC single point with density of states (22 atoms, 98 k-points, 784-point k-mesh for the density of states): 2.4 min on 16 vCPUs (AMD EPYC).", "Together these used 3.5 vCPU-hours."]}}